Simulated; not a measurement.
{"formula": "GdRh", "space_group": "Pm-3m", "property": "relaxed structure and ground state", "method": {"name": "rev-vdW-DF2", "program": "VASP 6.6.1", "in_general": "The crystal is relaxed with density functional theory in VASP, a plane-wave PAW code, using rev-vdW-DF2, a nonlocal van der Waals functional, with spin. DFT starts from a learned potential's guess (PET-MAD or PET-OMat) where that lies near the starting structure, and from the starting structure too where the guess goes far. A few collinear magnetic orders are tried wherever a moment survives, and the relaxation keeps the starting symmetry unless such an order lowers it. All this is at 0 K, for perfectly ordered crystals, without zero-point energy, spin–orbit coupling or a Hubbard U. VASP gives the energies, forces and stresses, and our own optimiser moves the atoms and the cell, with the stress corrected for the finite cutoff."}, "caution": "Some of these results are doubtful; see the notes after them.", "structure": {"cell": {"a": 3.435}, "sites": [["Gd", "1a", 0, 0, 0], ["Rh", "1b", 0.5, 0.5, 0.5]], "relaxed_in": "rev-vdW-DF2", "starting_structure": "a measured one from the Crystallography Open Database", "before_relaxation": {"space_group": "Pm-3m", "cell": {"a": 3.435}, "sites": [["Gd", "1a", 0, 0, 0], ["Rh", "1b", 0.5, 0.5, 0.5]]}}, "values": {"volume_Å3_per_atom": 20.27, "density_g_per_cm3": 10.66, "formation_energy_eV_per_atom": -0.788, "band_gap_eV": 0.0, "magnetic_order": "ferromagnetic", "net_spin_moment_μB_per_formula_unit": 7.01, "largest_atomic_spin_moment_μB": 6.95}, "measured": ["Measured at an unlisted temperature: a = 3.435 Å (Zeitschrift für Metallkunde 64, 197, 1973; COD 1523669). The relaxed volume is the same."], "notes_on_the_results": {"notes": ["Relaxed GdRh: space group Pm-3m, 2 atoms in the primitive cell, 20.27 Å³ per atom, 10.66 g/cm³", "Neighbours: Gd has 8 Rh at 2.97 Å and 6 Gd at 3.44 Å. Rh has 8 Gd at 2.97 Å and 6 Rh at 3.44 Å.", "Formation energy: −0.788 eV per atom, from hcp Gd (space group P6_3/mmc, antiferromagnetic in rev-vdW-DF2, unlike the real metal) and fcc Rh (space group Fm-3m).", "Magnetism: undecided, since the lowest states are too close to rank with confidence. One has opposed spins and no net moment, and the results here are for another, which is ferromagnetic, with a net moment of 7.01 μB per formula unit (μ₀M = 2.016 T). The moments within atomic spheres, whose radii are about 0.4 of each atom's shortest bond and so grow with it, are Gd 6.95, Rh −0.07 μB.", "No state is clearly lower than this one, of those found from four collinear starts. On the structure relaxed from parallel spins, rougher runs with fewer k-points give the states these energies in meV per Gd, by the share of Gd–Gd pairs that are opposed: 2/3 at 3.44 Å, −2.6; 1/3 at 3.44 Å, −1.0; parallel, 0; all at 3.44 Å, +3.6. With each relaxed and with the full k-points, the best other state lies 0.3 meV per Gd lower. That is within these runs' error, and here parallel spins are shown.", "Band gap (rev-vdW-DF2): none, so it is a metal. The density of states at the Fermi level, averaged over about 0.1 eV, is 0.57 per eV per atom. Its spin polarisation is 1%, in favour of the minority spin."]}, "run_times": {"this_calculation": ["VASP, rev-vdW-DF2 single point, 6 runs (spin-polarised, light settings): from 25 s (2 atoms, 108 k-points) to 98 s (4 atoms, 512 k-points) on 16 vCPUs, summing to 5.4 min.", "The learned potential PET-OMat, finite-difference Hessian to precondition DFT's relaxation, 3 runs: from 9 s to 12 s (both of those: 2 atoms) on 4 vCPUs (AMD EPYC), summing to 31 s.", "VASP, rev-vdW-DF2 relaxation, 3 runs (spin-polarised): from 1.7 min (2 atoms, 1,024 k-points, 3 steps) to 11 min (4 atoms, 1,458 k-points, 4 steps) on 16 vCPUs (AMD EPYC), summing to 15 min.", "VASP, rev-vdW-DF2 single point with band energies (2 atoms, 2,916 k-points, bands at 118 k-points, spin-polarised): 66 s on 16 vCPUs (AMD EPYC).", "Together these used 5.7 vCPU-hours."]}}